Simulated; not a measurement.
{"formula": "Ag2CrTi2S6", "space_group": "C2/m", "property": "electric field gradients and quadrupole couplings", "method": {"name": "r²SCAN", "program": "dft", "known_error": "In our tests on 74 crystals, none a known magnet or with a U, 83 quadrupole couplings lay typically 10% from the measured ones, but small ones can be far off, and in four salts with nearly degenerate d orbitals Fe's Mössbauer splittings were mostly 1.6 to 3 times too large."}, "notes": ["The gradients are for atoms at rest. Vzz is the tensor's principal value of largest size. A coupling is the size of eQVzz/h, for the isotope's tabulated quadrupole moment Q (Stone, IAEA, INDC(NDS)-0833, 2021). A site's number counts its element's sites in the structure's order.", "The gradients are those of the magnetic state, whose order, uneven filling of the orbitals or slight distortion can give a site a gradient or an asymmetry that the structure's symmetry forbids. Where it makes a site's atoms differ, the largest is given. An NQR line leaves out the hyperfine field of that order, which would split it.", "The remaining notes are on the crystal's structure and ground state.", "r²SCAN can choose the wrong magnetic order, or give one to a crystal that really has none."], "caution": "The crystal's structure or ground state is in some doubt; see the notes after the results.", "structure": {"cell": {"a": 5.996, "b": 10.659, "c": 8.139, "beta": 125.48}, "sites": [["Ag", "4g", 0, 0.1456, 0], ["Cr", "2c", 0, 0, 0.5], ["Ti", "4h", 0, 0.3506, 0.5], ["S", "4i", 0.498, 0, 0.72], ["S", "8j", 0.0005, 0.1652, 0.3007]], "relaxed_in": "r²SCAN", "starting_structure": "a calculated one from the Alexandria database"}, "values": {"sites": {"Ag": {"Vzz_1e21_V_per_m2": -14.5, "asymmetry": 0.38}, "Cr": {"Vzz_1e21_V_per_m2": 1.72, "asymmetry": 0.15, "isotope": "53Cr", "quadrupole_coupling_size_MHz": 6.22, "highest_NQR_line_MHz": 3.12}, "Ti": {"Vzz_1e21_V_per_m2": 2.21, "asymmetry": 0.65, "Vzz_axis": "towards a neighbouring S", "isotope": "49Ti", "quadrupole_coupling_size_MHz": 13.2, "highest_NQR_line_MHz": 2.7}, "S1": {"Vzz_1e21_V_per_m2": 5.0, "asymmetry": 0.6, "isotope": "33S", "quadrupole_coupling_size_MHz": 8.39, "highest_NQR_line_MHz": 4.44}, "S2": {"Vzz_1e21_V_per_m2": 3.98, "asymmetry": 0.77, "isotope": "33S", "quadrupole_coupling_size_MHz": 6.69, "highest_NQR_line_MHz": 3.66}}}, "ground_state": {"method": "r²SCAN", "program": "dft", "energy_above_hull_meV_per_atom": 39, "magnetic_order": "antiferromagnetic"}, "notes_on_the_results": {"notes": ["The remaining notes are on the crystal's structure and ground state.", "The crystal's relaxation moved far from the starting structure.", "Calculated moments can open a gap as narrow as this crystal's in one that is really a metal, as r²SCAN's do in TaSe₂, though a real gap may also be wider."]}, "run_times": {"this_property": ["r²SCAN single point with electric field gradients (22 atoms, 240 k-points, spin-polarised): 70 s on 16 vCPUs (AMD EPYC)."]}}